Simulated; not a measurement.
{"formula": "U2Mo3Si4", "space_group": "P2_1/c", "property": "plasma frequency and Fermi velocity", "method": {"name": "r²SCAN", "program": "The DFT code and BoltzTraP2 26.3.1", "known_error": "In our tests on 28 metals, its plasma frequencies missed the measured ones by 13% in the median and were mostly too high, most of all in the magnets Fe and FeSn, at 1.7 and 2.6 times the measured."}, "notes": ["BoltzTraP2 interpolated the bands from 1469 irreducible k-points. The sums over the Fermi surface are at 300 K, without spin–orbit coupling. The plasma frequency is Drude's, unscreened. All electrons are taken to have one mean free path λ, which isn't calculated. Correlations that make electrons heavier are left out.", "In reality an actinide's 5f bands are much changed by spin–orbit coupling and by correlation, which are left out, so these figures are only a rough guide wherever those bands reach the Fermi level.", "These are the figures of the magnetic order that is given, and can change much with that order.", "The remaining notes are on the crystal's structure and ground state.", "A partly filled 5f shell has several states in r²SCAN, and a calculation can end in one that is up to 0.1 eV per atom above the lowest, with another gap and another ranking of the magnetic orders. In our tests, r²SCAN's volumes for metals with moments on uranium ran from 4% too small to 7% too large.", "DFT can miss strong correlation in the 5f bands of uranium, so the real states at the Fermi level may be quite different.", "r²SCAN can give a metal moments that are too large, or that the real one lacks, and can choose the wrong order."], "caution": "The crystal's structure or ground state is in some doubt; see the notes after the results.", "values": {"plasma_frequency_eV": 1.8, "rms_fermi_velocity_1e5_m_per_s": 1.82, "resistivity_times_mean_free_path_1e-16_ohm_m2": 30.3, "lowest_plasma_frequency_eV": 1.7, "highest_plasma_frequency_eV": 1.93, "resistivity_times_mean_free_path_along_best_axis_1e-16_ohm_m2": 28.6, "resistivity_times_mean_free_path_along_worst_axis_1e-16_ohm_m2": 32.8, "spin_polarisation_of_current_percent": -15}, "structure": {"cell": {"a": 6.901, "b": 6.935, "c": 6.729, "beta": 109.41}, "sites": [["U", "4e", 0.3116, 0.1659, 0.4412], ["Mo", "2a", 0, 0, 0], ["Mo", "4e", 0.2569, 0.6648, 0.2464], ["Si", "4e", 0.0036, 0.6332, 0.8689], ["Si", "4e", 0.4079, 0.5435, 0.6265]], "relaxed_in": "r²SCAN", "starting_structure": "a calculated one from the Materials Project"}, "ground_state": {"method": "r²SCAN", "program": "dft", "energy_above_hull_meV_per_atom": 0, "magnetic_order": "ferromagnetic"}, "notes_on_the_results": {"notes": ["The plasma frequency is 1.93 eV at 7° from the normal to the ab plane, 1.78 along b and 1.70 at 7° from a, with a root mean square of 1.80.", "The resistivity times λ is 28.6 × 10⁻¹⁶ Ω m² at 2° from c, 29.7 along b and 32.8 at 2° from the normal to the bc plane, with a harmonic mean of 30.3.", "The mean plasma frequency is 1.18 eV for the majority spin and 1.37 eV for the minority spin, which add in squares. In these sums the two spins have 0.43 and 0.21 states per eV and atom, with root-mean-square velocities of 1.44 and 2.40 × 10⁵ m/s. With one relaxation time, the current's spin polarisation is 15%, in favour of the minority spin.", "The remaining notes are on the crystal's structure and ground state.", "The ground state's moments on uranium are the spins alone, without the orbital moments that spin–orbit coupling brings. The real moments on uranium, and their order, may be quite different, and in many such metals they vanish."]}, "run_times": {"this_property": ["r²SCAN single point with band energies, 11 runs (18 atoms, 320 k-points, spin-polarised): from 2.2 min to 4.7 min (both of those: bands at 320 k-points) on 16 vCPUs (AMD EPYC), summing to 40 min.", "BoltzTraP2, band interpolation and Boltzmann transport, 4 runs (18 atoms): from 6 s (21 bands, 75 irreducible k-points) to 25 s (21 bands, 1,469 irreducible k-points) on 4 vCPUs (Intel Xeon), summing to 49 s.", "Together these used 11 vCPU-hours."]}}